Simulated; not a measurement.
{"formula": "Bi2SeS2", "space_group": "R-3m", "property": "spin–orbit splittings at the band edges", "method": {"name": "r²SCAN with spin–orbit coupling", "program": "dft", "known_error": "In our tests on 11 semiconductors with no atom heavier than tellurium, r²SCAN's split-off energies were typically 5% under the measured ones (in Carrier and Wei, arXiv:cond-mat/0403409), while its gaps are usually too narrow, and its spin splittings have had only one test against measurement (Sakano et al., arXiv:1205.3005)."}, "notes": ["The bands, and so the gap, were made self-consistent with spin–orbit coupling, with no atom moved.", "The crystal has an inversion, which with time reversal keeps every level twofold, so no band's spins are split.", "The remaining notes are on the crystal's structure and ground state.", "The ground state's two gaps alone don't show whether spin–orbit coupling has inverted the bands.", "Without spin–orbit coupling, the gap in r²SCAN+rVV10 of a compound of Pb, Bi or Po can be far wider than the real one, as it is in PbTe and Bi₂Te₃.", "With spin–orbit coupling a gap in r²SCAN+rVV10 is usually too narrow, unless the bands are inverted, so it needn't be nearer the real one than the gap without."], "caution": "Some of these results are doubtful; see the notes after them.", "values": {"r²SCAN_gap_without_the_coupling_eV": 1.09, "r²SCAN_gap_with_the_coupling_eV": 0.4, "valence_top_at": "Γ", "conduction_bottom_at": "Γ", "valence_spin_splitting_meV": 0, "valence_spin_splitting_coefficient_α_eV_Å": 0, "conduction_spin_splitting_meV": 0, "conduction_spin_splitting_coefficient_α_eV_Å": 0}, "structure": {"cell": {"a": 4.065, "c": 28.453}, "sites": [["Bi", "6c", 0, 0, 0.4027], ["Se", "3a", 0, 0, 0], ["S", "6c", 0, 0, 0.2147]], "relaxed_in": "r²SCAN+rVV10", "starting_structure": "a calculated one from the Alexandria database"}, "ground_state": {"method": "r²SCAN+rVV10", "program": "dft", "energy_above_hull_meV_per_atom": 42, "magnetic_order": "none"}, "notes_on_the_results": {"notes": ["In so narrow a gap the coupling may have inverted the bands, which this calculation doesn't check.", "Without the coupling, neither edge is a threefold level that lies clear of the other bands, so no split-off energy is given."]}, "run_times": {"this_property": ["r²SCAN single point, 2 runs (5 atoms): 3 s (100 k-points) and 6 s (392 k-points) on 4 vCPUs (AMD EPYC).", "r²SCAN single point with band energies, 2 runs (5 atoms, 100 k-points): 4 s (bands at 15 k-points) and 6 s (bands at 59 k-points) on 4 vCPUs (AMD EPYC).", "r²SCAN+SOC single point with band energies (5 atoms, 100 k-points, with a search for the band edges over many further k-points): 22 s on 16 vCPUs (AMD EPYC).", "Together these used 7.1 vCPU-minutes."]}}